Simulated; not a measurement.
{"material": "amorphous SiO₂/largely crystalline HfO₂ with an oxide layer of 75% Sr and 25% Te", "family": "dipole layers between amorphous silica and largely crystalline hafnia", "design": {"dopant": "Te", "codopant": "Sr", "share": 75}, "added_cations_1e14_per_cm2": {"Sr": 5.44, "Te": 1.81}, "method": "Learned potentials made this structure. NEP89 quenched the two films, and PET-MAD relaxed them, and then, with every mass set to 25 u, melted the middle of the stack at 5000 K, held it at 3200 K for 4.5 ps, cooled it to 1400 K in 9 ps and then to 100 K, and relaxed it. r²SCAN at 500 eV (PAW, Γ point, dipole correction) then relaxed it for up to 12 steps, towards 0.12 eV/Å. Atoms tagged 0 stayed where the potentials put them, and those tagged 2 moved as one body. The undoped stacks' and crystalline oxides' values were calculated beforehand in the DFT code, with the same PAW files. A threshold shift is the vacuum step of a blank, which is the same stack with a layer of HfO₂, less this stack's.", "check_against_measurements": "This method missed its check: for six elements, differences between mean shifts were 0.32 V off, where 0.25 was allowed and predicting no change gives 0.44. That supports a large change's direction, and not its size. The other quantities are unchecked. Measured with Sr alone, in other stacks: the most negative of five caps of unknown dose (Kirsch et al., Applied Physics Letters, 2008), whose shifts were 0.25 to 0.6 V in size (Sivasubramani et al., VLSI Symposium 2007). No measured shift was compared for Te.", "limits": "There is no silicon channel, gate metal or fixed charge, and the layer was put at the interface by hand. The potentials have no explicit long-range electrostatics. PET-MAD's energies favour large dipoles more than r²SCAN's do, so it probably exaggerates differences between layers. The slab's free faces can set its gap. The melt's height is fixed by an assumed volume for each oxide, which the added thickness mostly repeats.", "note": "This is one small glass. Its step scatters from glass to glass by 0.6 to 1.2 V, depending on the layer, so only the mean of many is a prediction. A state's shares are as the DFT code divides it among the atoms, and another division would give other shares.", "zero_of_the_shifts": "The blank only adds HfO₂ to HfO₂, which should shift nothing, yet its vacuum step lies 0.26 ± 0.05 V from that of the stack with no layer, for an unknown cause. So the zero of these shifts is unsure by about that much, and those from the blank were mostly more negative than the measured ones.", "threshold_shift_of_all_cells_V": {"mean": -1.175, "standard_error": 0.09, "cells": 128, "mean_from_the_stack_with_no_layer": -0.911}, "r2SCAN": {"vacuum_step_hafnia_less_silica_eV": -0.111, "slab_gap_eV": 3.887, "highest_filled_state_shares": {"O": 0.91, "Si": 0.01, "Hf": 0.04, "Sr": 0.01, "Te": 0.03}, "lowest_empty_state_shares": {"O": 0.65, "Si": 0.18, "Hf": 0.02, "Sr": 0.13, "Te": 0.02}, "threshold_shift_V": -1.278, "largest_force_left_eV_per_angstrom": 0.09, "dopants": {"Sr": {"effective_coordination_number": 5.03, "oxygen_bond_angstrom": 2.493, "share_of_its_oxygens_on_Si": 0.52, "share_of_its_oxygens_on_Hf": 0.57}, "Te": {"effective_coordination_number": 3.69, "oxygen_bond_angstrom": 1.973, "share_of_its_oxygens_on_Si": 0.12, "share_of_its_oxygens_on_Hf": 0.88}}, "Si_O_Si_bridges": 42, "oxygens_on_one_Si": 12, "O_O_bonds": 0}, "structure_from_the_learned_potentials": {"cell_angstrom": [10.5, 10.5, 29.0], "elements": "O O O Si O O Si Si O O O O O O Si O O Si Si O O O Si O O Si Si Si Si O O O Si Si O O O O O O O O O Si O Si O O O O O O Si Si Si O Si O Si O Si O O Si O Si Si O O O O O O O Hf O O O Hf O O O Hf O O O O Hf Hf Hf O Hf Hf Hf O Hf Hf O Hf O Hf Hf O O O Hf Hf O O O O O Hf O O O Hf O O O Hf Hf O Hf O Hf Hf O O O O O O O O O Hf O O O O O O O O O O Sr O O O Sr Sr Te Sr O Te O O Sr O Sr", "tags": "001010111011001110000110000011110101011110001100110011000111111100001100212122211211121222112121112111212212211112122212222121111112221122221212111111111111111111", "positions_angstrom": [[1.993, 1.491, 8.704], [4.124, 2.274, 7.307], [1.566, 0.321, 11.925], [9.264, 4.665, 5.782], [8.697, 8.801, 9.778], [5.684, 2.677, 5.275], [4.741, 10.096, 9.385], [3.732, 4.426, 10.797], [8.307, 0.684, 10.257], [8.797, 4.752, 7.337], [0.56, 9.026, 14.226], [0.738, 5.656, 9.456], [2.145, 7.383, 7.767], [10.11, 0.345, 8.459], [6.664, 5.424, 10.661], [8.771, 2.499, 12.196], [3.485, 3.815, 9.359], [0.971, 0.713, 7.696], [4.201, 2.12, 5.701], [4.209, 0.537, 5.339], [8.827, 8.846, 5.792], [4.006, 3.096, 11.711], [8.723, 10.237, 9.016], [0.707, 1.694, 6.414], [6.186, 9.282, 5.772], [2.077, 8.446, 6.534], [9.853, 7.606, 6.102], [4.667, 9.713, 6.16], [4.89, 1.764, 11.244], [2.966, 8.809, 12.808], [4.002, 2.796, 18.18], [6.809, 4.774, 9.16], [0.854, 7.152, 8.732], [8.076, 3.733, 13.117], [7.365, 2.613, 7.406], [5.045, 5.361, 11.031], [4.688, 10.034, 7.748], [3.452, 9.573, 10.255], [2.547, 5.403, 11.389], [1.178, 7.825, 10.206], [4.296, 0.586, 12.19], [10.065, 7.369, 7.728], [2.804, 2.816, 5.128], [7.881, 3.848, 8.324], [4.74, 1.218, 9.718], [8.013, 2.158, 10.805], [1.689, 9.894, 7.139], [1.978, 3.761, 7.405], [0.215, 6.46, 12.187], [6.995, 6.974, 10.559], [3.549, 8.567, 5.859], [7.71, 10.076, 7.795], [2.982, 10.106, 11.774], [1.14, 6.243, 10.952], [2.926, 2.761, 8.274], [8.186, 3.61, 5.109], [1.425, 3.113, 6.02], [6.06, 9.355, 9.999], [7.982, 6.597, 16.844], [4.095, 6.944, 18.2], [2.13, 8.59, 14.264], [9.31, 4.25, 14.007], [6.442, 2.229, 11.28], [7.307, 8.559, 10.754], [9.304, 6.249, 5.366], [7.235, 2.443, 5.784], [7.643, 9.903, 6.185], [7.726, 0.898, 5.493], [8.571, 3.122, 9.617], [2.921, 1.827, 14.831], [0.268, 4.088, 5.449], [0.856, 7.983, 5.551], [8.323, 4.861, 23.838], [6.634, 10.113, 18.139], [1.778, 3.108, 23.462], [2.316, 7.011, 14.538], [8.32, 1.362, 23.834], [0.307, 10.109, 22.077], [9.693, 8.358, 22.363], [1.663, 1.352, 19.952], [0.965, 1.154, 16.448], [0.305, 3.11, 22.075], [5.398, 8.481, 18.609], [6.746, 7.146, 17.782], [9.043, 6.331, 18.117], [3.03, 10.116, 21.879], [4.188, 8.483, 20.256], [1.779, 10.109, 23.464], [1.779, 6.608, 23.458], [7.03, 6.608, 23.466], [6.847, 2.828, 17.813], [2.81, 3.16, 19.749], [4.445, 8.361, 22.36], [2.855, 10.196, 19.827], [3.073, 8.361, 23.83], [8.036, 10.2, 19.717], [8.592, 3.489, 16.047], [9.479, 8.323, 20.104], [7.026, 3.108, 23.463], [1.355, 3.152, 18.252], [0.261, 1.399, 18.425], [0.162, 4.781, 18.439], [0.63, 1.36, 23.89], [4.077, 10.192, 18.119], [3.073, 4.858, 23.829], [9.693, 1.359, 22.363], [2.846, 0.521, 16.487], [5.882, 8.363, 23.891], [5.555, 3.108, 22.072], [4.238, 1.281, 20.226], [9.429, 1.381, 20.204], [1.552, 10.054, 18.182], [5.502, 1.42, 18.407], [3.032, 6.61, 21.874], [2.931, 9.447, 15.393], [5.558, 6.611, 22.076], [4.44, 1.358, 22.363], [0.632, 4.862, 23.888], [6.89, 8.35, 20.028], [8.281, 10.109, 21.879], [7.028, 10.109, 23.463], [9.691, 4.859, 22.363], [8.323, 8.359, 23.836], [7.975, 3.124, 19.673], [0.632, 8.356, 23.889], [2.874, 6.509, 19.747], [7.91, 6.539, 19.823], [9.06, 1.745, 15.343], [10.238, 4.626, 16.415], [9.42, 4.845, 20.178], [6.883, 1.404, 19.974], [8.28, 6.609, 21.88], [0.308, 6.608, 22.069], [5.881, 4.859, 23.887], [4.987, 1.289, 16.233], [1.649, 4.884, 19.945], [4.444, 4.859, 22.358], [5.879, 1.358, 23.889], [3.026, 3.105, 21.875], [3.072, 1.361, 23.838], [4.118, 4.866, 20.195], [8.277, 3.113, 21.879], [8.656, 7.588, 15.812], [5.559, 10.11, 22.07], [1.654, 8.361, 19.999], [4.441, 4.146, 15.205], [9.325, 3.028, 18.141], [0.602, 1.855, 14.028], [7.007, 3.327, 14.246], [7.405, 5.225, 16.244], [7.452, 4.75, 11.923], [8.904, 9.968, 15.822], [4.126, 5.955, 13.646], [0.354, 8.356, 18.573], [10.222, 9.042, 11.919], [9.355, 10.323, 18.18], [4.781, 2.382, 14.649], [6.891, 4.878, 19.678], [7.766, 8.947, 12.201], [10.437, 6.314, 14.629], [1.261, 6.601, 18.235], [5.308, 4.832, 17.657]]}, "structure_after_r2SCAN": {"cell_angstrom": [10.5, 10.5, 29.0], "elements": "O O O Si O O Si Si O O O O O O Si O O Si Si O O O Si O O Si Si Si Si O O O Si Si O O O O O O O O O Si O Si O O O O O O Si Si Si O Si O Si O Si O O Si O Si Si O O O O O O O Hf O O O Hf O O O Hf O O O O Hf Hf Hf O Hf Hf Hf O Hf Hf O Hf O Hf Hf O O O Hf Hf O O O O O Hf O O O Hf O O O Hf Hf O Hf O Hf Hf O O O O O O O O O Hf O O O O O O O O O O Sr O O O Sr Sr Te Sr O Te O O Sr O Sr", "tags": "001010111011001110000110000011110101011110001100110011000111111100001100212122211211121222112121112111212212211112122212222121111112221122221212111111111111111111", "positions_angstrom": [[1.993, 1.491, 8.704], [4.124, 2.274, 7.307], [1.69, 0.331, 11.924], [9.264, 4.665, 5.782], [8.728, 8.803, 9.781], [5.684, 2.677, 5.275], [4.796, 10.104, 9.369], [3.757, 4.418, 10.791], [8.276, 0.69, 10.232], [8.797, 4.752, 7.337], [0.834, 8.994, 14.185], [0.738, 5.671, 9.458], [2.145, 7.383, 7.767], [10.11, 0.345, 8.459], [6.71, 5.411, 10.658], [8.858, 2.498, 12.114], [3.518, 3.829, 9.331], [0.971, 0.713, 7.696], [4.201, 2.12, 5.701], [4.209, 0.537, 5.339], [8.827, 8.846, 5.792], [3.97, 3.044, 11.642], [8.725, 10.235, 9.017], [0.707, 1.694, 6.414], [6.186, 9.282, 5.772], [2.077, 8.446, 6.534], [9.853, 7.606, 6.102], [4.667, 9.713, 6.16], [4.941, 1.772, 11.206], [3.155, 8.772, 12.687], [4.497, 2.917, 17.885], [6.815, 4.77, 9.15], [0.854, 7.152, 8.732], [8.321, 3.782, 13.042], [7.365, 2.613, 7.406], [5.106, 5.298, 11.064], [4.688, 10.034, 7.748], [3.494, 9.587, 10.194], [2.587, 5.425, 11.328], [1.208, 7.855, 10.176], [4.421, 0.556, 12.134], [10.065, 7.369, 7.728], [2.804, 2.816, 5.128], [7.881, 3.848, 8.324], [4.818, 1.227, 9.677], [8.04, 2.175, 10.77], [1.689, 9.894, 7.139], [1.978, 3.761, 7.405], [0.291, 6.536, 12.164], [6.991, 6.97, 10.541], [3.549, 8.567, 5.859], [7.71, 10.076, 7.795], [3.09, 10.108, 11.724], [1.2, 6.281, 10.93], [2.926, 2.761, 8.274], [8.186, 3.61, 5.109], [1.425, 3.113, 6.02], [6.104, 9.347, 9.976], [8.416, 6.737, 16.59], [4.569, 7.115, 17.919], [2.413, 8.646, 14.197], [9.625, 4.31, 13.79], [6.472, 2.313, 11.233], [7.338, 8.549, 10.743], [9.304, 6.249, 5.366], [7.235, 2.443, 5.784], [7.643, 9.903, 6.185], [7.726, 0.898, 5.493], [8.617, 3.126, 9.579], [3.319, 2.127, 14.719], [0.268, 4.088, 5.449], [0.856, 7.983, 5.551], [8.88, 5.01, 23.563], [7.147, 10.252, 17.858], [2.336, 3.257, 23.187], [2.682, 7.098, 14.549], [8.878, 1.511, 23.559], [0.865, 10.258, 21.802], [10.251, 8.507, 22.088], [2.199, 1.503, 19.744], [1.363, 1.273, 16.222], [0.863, 3.259, 21.8], [5.9, 8.636, 18.34], [7.203, 7.259, 17.55], [9.535, 6.473, 17.811], [3.588, 10.265, 21.604], [4.726, 8.644, 19.983], [2.337, 10.258, 23.189], [2.337, 6.757, 23.183], [7.588, 6.758, 23.191], [7.367, 2.983, 17.491], [3.337, 3.298, 19.483], [5.003, 8.51, 22.086], [3.395, 10.352, 19.563], [3.631, 8.51, 23.555], [8.53, 10.348, 19.467], [8.933, 3.53, 15.968], [10.034, 8.419, 19.807], [7.584, 3.257, 23.188], [1.859, 3.268, 18.011], [0.765, 1.536, 18.244], [0.668, 4.897, 18.17], [1.188, 1.509, 23.615], [4.587, 10.35, 17.82], [3.631, 5.007, 23.554], [10.251, 1.508, 22.088], [3.274, 0.732, 16.246], [6.44, 8.512, 23.616], [6.113, 3.257, 21.798], [4.786, 1.424, 19.935], [9.949, 1.521, 19.972], [2.06, 10.237, 17.97], [6.015, 1.556, 18.09], [3.59, 6.76, 21.6], [3.264, 9.644, 15.159], [6.116, 6.76, 21.801], [4.998, 1.507, 22.088], [1.19, 5.011, 23.613], [7.42, 8.501, 19.756], [8.839, 10.258, 21.604], [7.586, 10.258, 23.188], [10.249, 5.008, 22.088], [8.881, 8.508, 23.561], [8.481, 3.283, 19.474], [1.19, 8.505, 23.614], [3.382, 6.646, 19.48], [8.436, 6.689, 19.557], [9.43, 1.862, 15.143], [10.69, 4.611, 16.184], [9.945, 5.008, 19.908], [7.397, 1.563, 19.669], [8.838, 6.758, 21.605], [0.865, 6.758, 21.794], [6.439, 5.008, 23.612], [5.48, 1.479, 15.909], [2.173, 5.017, 19.674], [5.002, 5.008, 22.084], [6.437, 1.508, 23.614], [3.584, 3.254, 21.6], [3.63, 1.51, 23.563], [4.648, 5.014, 19.895], [8.835, 3.262, 21.604], [8.994, 7.744, 15.525], [6.117, 10.259, 21.795], [2.181, 8.505, 19.719], [4.882, 4.4, 14.956], [9.815, 3.139, 17.961], [0.97, 2.259, 13.957], [7.324, 3.36, 14.243], [7.872, 5.356, 15.995], [7.564, 4.769, 11.888], [9.464, 10.092, 15.659], [4.639, 6.38, 13.604], [0.876, 8.491, 18.303], [10.291, 9.074, 11.965], [9.868, 10.457, 17.981], [5.186, 2.634, 14.399], [7.414, 5.022, 19.416], [7.775, 8.919, 12.2], [10.805, 6.352, 14.548], [1.732, 6.732, 17.985], [5.778, 4.987, 17.405]]}, "run_times": ["melt and quench of 2 cells with the learned potential PET-MAD, 64 runs (162 atoms): 2,706 to 5,179 s each on 4 vCPUs (AMD EPYC, Intel Xeon).", "r²SCAN relaxation, 128 runs (162 atoms): 121 to 1,333 s each on 16 vCPUs (AMD EPYC, Intel Xeon).", "HSE06 single point, 4 runs (162 atoms): 609 to 1,243 s each on 16 vCPUs (AMD EPYC, Intel Xeon)."]}